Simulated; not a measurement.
{"formula": "SrFeGe", "space_group": "P4/nmm", "property": "orbital make-up of the electronic states", "method": {"name": "r²SCAN+rVV10, with Löwdin's projections of the states", "program": "our DFT code", "known_error": "In our tests on 61 crystals, our DFT code and VASP agreed within 0.05 eV on a centre and 1 point on a share nine times in ten, but another choice of orbitals often changes a share by 10 to 60% of itself, and typically moves a centre by 0.1 eV, or by 0.3 for an early metal's d and 0.7 for a metal's p."}, "notes": ["Our DFT code projects the states on free atoms' orbitals, made orthogonal by Löwdin's method, and our own script averages over energy, so counts and shares are approximate.", "A shell's centre is the mean energy of the middle 80% of its filled states, over all its element's atoms, and its marks are the means around their 10% and 90% points. Its count includes its share of the bonds, so a formally empty shell has one too.", "Energies are from the Fermi level, and states are counted down to −12 eV, or −17 for Ge 4s and Ge 4p. A shell may have gaps between its marks, so its centre is a mean and needn't be a level. Weight in a distant band can pull a mark far out, and the centre too.", "Densities of states are of both spins, and are converged to about 5%, except beside narrow peaks and in dips. Those at the Fermi level are averaged over about 0.1 eV, so beside a steep edge they take in its tail.", "The rest of the states lies in shells that aren't named, such as most elements' outer s, or in no orbital, as between the atoms. Most metals' empty p shells aren't projected on, so their neighbours' counts and shares take in part of that weight.", "The empty d shell of Sr is projected on for the shares, and not for the counts.", "The d shell of Sr is wide enough to take in part of the neighbours' states, so its weight at the Fermi level can be too high.", "The remaining notes are on the crystal's structure and ground state.", "r²SCAN puts the magnetic metals Cr, Fe and Co too low in energy beside many of their compounds, so one that has been made can seem unstable, most of all where that element is among its competing phases.", "r²SCAN+rVV10 can give a metal moments that are too large, or that the real one lacks, and can choose the wrong order."], "caution": "The crystal's structure or ground state is in some doubt; see the notes after the results.", "values": {"filled_shells": {"Fe 3d": {"electrons_per_atom": 6.7, "centre_eV": -2.6, "lower_mark_eV": -4.0, "upper_mark_eV": -0.4}, "Ge 4s": {"electrons_per_atom": 1.6, "centre_eV": -8.47, "lower_mark_eV": -9.3, "upper_mark_eV": -5.2}, "Ge 4p": {"electrons_per_atom": 3.9, "centre_eV": -2.22, "lower_mark_eV": -4.1, "upper_mark_eV": -0.6}}, "states_at_the_fermi_level_per_eV_per_atom": 0.055, "mean_states_per_eV_per_atom_in_ranges_from_the_fermi_level": {"−1.5 to 0 eV": 0.85, "−0.3 to 0 eV": 0.49, "0 to 0.3 eV": 0.036, "0 to 1.5 eV": 0.71}, "shares_at_the_fermi_level_percent": {"Fe 3d": 32, "Ge 4p": 31, "Sr 4d": 28, "Ge 4s": 1, "the rest": 7}, "states_at_the_fermi_level_per_eV_per_atom_of_its_element": {"Sr 4d": 0.046, "Fe 3d": 0.053, "Ge 4s": 0.001, "Ge 4p": 0.052}}, "structure": {"origin_choice": 2, "cell": {"a": 4.3, "c": 7.256}, "sites": [["Sr", "2c", 0.25, 0.25, 0.3251], ["Fe", "2a", 0.75, 0.25, 0], ["Ge", "2c", 0.25, 0.25, 0.8119]], "relaxed_in": "r²SCAN+rVV10", "starting_structure": "a guess, made by putting other elements into a known structure and scaling its cell"}, "ground_state": {"method": "r²SCAN+rVV10", "program": "our DFT code", "energy_above_hull_meV_per_atom": 168, "magnetic_order": "antiferromagnetic"}, "notes_on_the_results": {"notes": ["Within 1.5 eV of the Fermi level the density of states, per eV and atom and averaged over about 0.1 eV, is highest (1.66) at −0.35 eV. It stays above half of that from −0.58 to −0.23 eV. Within 1.5 eV of the Fermi level it is lowest (0.033) at +0.10 eV.", "The remaining notes are on the crystal's structure and ground state.", "The crystal's relaxation moved far from the starting structure.", "The crystal's strongest bonds, judged by their lengths, formed layers before its relaxation, and now form a three-dimensional network.", "In its magnetic order, a distortion strains the crystal by up to 1.3%, which is averaged out in the structure that is given."]}, "run_times": {"this_property": ["Our DFT code, r²SCAN+rVV10 single point with density of states, 2 runs (12 atoms, 7×7×7 k-mesh, 12×12×12 k-mesh for the density of states, spin-polarised): 42 to 91 s each on 16 vCPUs.", "Of these, the runs added for the analysis of the shells (methods run: r²SCAN+rVV10) used 11 vCPU-minutes.", "Of these, the runs added for the analysis of the Fermi level (methods run: r²SCAN+rVV10) used 24 vCPU-minutes.", "A calculation may also rest on runs that weren't added for it."]}}